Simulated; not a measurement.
{"formula": "Ni12SnSb3", "space_group": "P4/mmm", "property": "plasma frequency and Fermi velocity", "method": {"name": "r²SCAN", "program": "The DFT code and BoltzTraP2 26.3.1", "known_error": "In our tests on 28 metals, its plasma frequencies missed the measured ones by 13% in the median and were mostly too high, most of all in the magnets Fe and FeSn, at 1.7 and 2.6 times the measured."}, "notes": ["BoltzTraP2 interpolated the bands from 275 irreducible k-points. The sums over the Fermi surface are at 300 K, without spin–orbit coupling. The plasma frequency is Drude's, unscreened. All electrons are taken to have one mean free path λ, which isn't calculated. Correlations that make electrons heavier are left out."], "structure": {"cell": {"a": 3.69, "c": 14.761}, "sites": [["Ni", "1a", 0, 0, 0], ["Ni", "1b", 0, 0, 0.5], ["Ni", "2g", 0, 0, 0.2513], ["Ni", "4i", 0, 0.5, 0.126], ["Ni", "4i", 0, 0.5, 0.3751], ["Sn", "1c", 0.5, 0.5, 0], ["Sb", "1d", 0.5, 0.5, 0.5], ["Sb", "2h", 0.5, 0.5, 0.2493]], "relaxed_in": "r²SCAN", "starting_structure": "a calculated one from the Alexandria database"}, "values": {"plasma_frequency_eV": 3.24, "rms_fermi_velocity_1e5_m_per_s": 2.57, "resistivity_times_mean_free_path_1e-16_ohm_m2": 13.4, "lowest_plasma_frequency_eV": 2.8, "highest_plasma_frequency_eV": 3.44, "resistivity_times_mean_free_path_along_best_axis_1e-16_ohm_m2": 11.5, "resistivity_times_mean_free_path_along_worst_axis_1e-16_ohm_m2": 19.8}, "ground_state": {"method": "r²SCAN", "program": "dft", "energy_above_hull_meV_per_atom": 27, "magnetic_order": "none"}, "notes_on_the_results": {"notes": ["The plasma frequency is 3.44 eV in the ab plane and 2.80 along c, with a root mean square of 3.24. On their own k-mesh, these sums have 0.77 states per eV and atom at the Fermi level.", "The resistivity times λ is 11.5 × 10⁻¹⁶ Ω m² in the ab plane and 19.8 along c, with a harmonic mean of 13.4."]}, "run_times": {"this_property": ["r²SCAN single point with band energies, 5 runs (16 atoms, 256 k-points): from 22 s (bands at 110 k-points) to 63 s (bands at 320 k-points) on 16 vCPUs (Intel Xeon), summing to 3.2 min.", "BoltzTraP2, band interpolation and Boltzmann transport, 3 runs (16 atoms, 13 bands): from 4 s (56 irreducible k-points) to 5 s (275 irreducible k-points) on 4 vCPUs (Intel Xeon), summing to 14 s.", "Together these used 52 vCPU-minutes."]}}